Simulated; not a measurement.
{"formula": "TiFeRhIn", "space_group": "F-43m", "property": "orbital make-up of the electronic states", "method": {"name": "r²SCAN, with Löwdin's projections of the states", "program": "our DFT code", "known_error": "In our tests on 61 crystals, our DFT code and VASP agreed within 0.05 eV on a centre and 1 point on a share nine times in ten, but another choice of orbitals often changes a share by 10 to 60% of itself, and typically moves a centre by 0.1 eV, or by 0.3 for an early metal's d and 0.7 for a metal's p."}, "notes": ["Our DFT code projects the states on free atoms' orbitals, made orthogonal by Löwdin's method, and our own script averages over energy, so counts and shares are approximate.", "A shell's centre is the mean energy of the middle 80% of its filled states, over all its element's atoms, and its marks are the means around their 10% and 90% points. Its count includes its share of the bonds, so a formally empty shell has one too.", "Energies are from the Fermi level, and states are counted down to −12 eV, or −17 for Ti 3d, In 5s and In 5p. A shell may have gaps between its marks, so its centre is a mean and needn't be a level. Weight in a distant band can pull a mark far out, and the centre too.", "Densities of states are of both spins, and are converged to about 5%, except beside narrow peaks and in dips. Those at the Fermi level are averaged over about 0.1 eV, so beside a steep edge they take in its tail.", "The rest of the states lies in shells that aren't named, such as most elements' outer s, or in no orbital, as between the atoms. Most metals' empty p shells aren't projected on, so their neighbours' counts and shares take in part of that weight.", "These states are calculated without spin–orbit coupling, which would split In 5p.", "The remaining notes are on the crystal's structure and ground state.", "r²SCAN puts the magnetic metals Cr, Fe and Co too low in energy beside many of their compounds, so one that has been made can seem unstable, most of all where that element is among its competing phases.", "r²SCAN can give a metal moments that are too large, or that the real one lacks, and can choose the wrong order."], "caution": "The crystal's structure or ground state is in some doubt; see the notes after the results.", "values": {"filled_shells": {"Ti 3d": {"electrons_per_atom": 2.8, "centre_eV": -1.88, "lower_mark_eV": -4.5, "upper_mark_eV": -0.4}, "Fe 3d": {"electrons_per_atom": 6.8, "centre_eV": -2.0, "lower_mark_eV": -3.6, "upper_mark_eV": -0.3}, "Rh 4d": {"electrons_per_atom": 8.4, "centre_eV": -2.79, "lower_mark_eV": -4.3, "upper_mark_eV": -1.3}, "In 5s": {"electrons_per_atom": 1.2, "centre_eV": -6.67, "lower_mark_eV": -8.2, "upper_mark_eV": -2.5}, "In 5p": {"electrons_per_atom": 2.6, "centre_eV": -3.13, "lower_mark_eV": -5.4, "upper_mark_eV": -0.7}}, "states_at_the_fermi_level_per_eV_per_atom": 0.62, "mean_states_per_eV_per_atom_in_ranges_from_the_fermi_level": {"−1.5 to 0 eV": 0.92, "−0.3 to 0 eV": 0.92, "0 to 0.3 eV": 0.51, "0 to 1.5 eV": 0.52}, "shares_at_the_fermi_level_percent": {"Fe 3d": 54, "Ti 3d": 18, "Rh 4d": 14, "In 5p": 6, "In 5s": 1, "the rest": 6}, "states_at_the_fermi_level_per_eV_per_atom_of_its_element": {"Ti 3d": 0.45, "Fe 3d": 1.33, "Rh 4d": 0.35, "In 5s": 0.018, "In 5p": 0.15}}, "structure": {"cell": {"a": 6.235}, "sites": [["Ti", "4a", 0, 0, 0], ["Fe", "4c", 0.25, 0.25, 0.25], ["Rh", "4d", 0.75, 0.75, 0.75], ["In", "4b", 0.5, 0.5, 0.5]], "relaxed_in": "r²SCAN", "starting_structure": "a calculated one from the Open Quantum Materials Database"}, "ground_state": {"method": "r²SCAN", "program": "our DFT code", "energy_above_hull_meV_per_atom": 115, "magnetic_order": "antiferromagnetic"}, "notes_on_the_results": {"notes": ["Within 1.5 eV of the Fermi level the density of states, per eV and atom and averaged over about 0.1 eV, is highest (1.33) at −0.50 eV. It stays above half of that from −1.23 to −0.03 eV. Within 1.5 eV of the Fermi level it is lowest (0.33) at +1.10 eV.", "The remaining notes are on the crystal's structure and ground state.", "In its magnetic order, a distortion strains the crystal by up to 0.8%, which is averaged out in the structure that is given."]}, "run_times": {"this_property": ["Our DFT code, r²SCAN single point with density of states (16 atoms, 7×7×7 k-mesh, 12×12×12 k-mesh for the density of states, spin-polarised): 1.8 min on 16 vCPUs (AMD EPYC)."]}}